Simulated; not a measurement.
{"formula": "NaCrSi2O6", "space_group": "C2/c", "property": "relaxed structure and ground state", "method": {"name": "PBEsol", "program": "dft", "in_general": "The crystal is relaxed with density functional theory in a plane-wave PAW code, using PBEsol, a GGA functional, with spin. DFT starts from a learned potential's guess (PET-MAD or PET-OMat) where that lies near the starting structure, and from the starting structure too where the guess goes far. A few collinear magnetic orders are tried wherever a moment survives, and the relaxation keeps the starting symmetry unless such an order lowers it. All this is at 0 K, for perfectly ordered crystals, without zero-point energy, spin–orbit coupling, a Hubbard U or long-range dispersion forces."}, "values": {"volume_Å3_per_atom": 10.48, "density_g_per_cm3": 3.6, "formation_energy_eV_per_atom": -2.517, "band_gap_eV": 2.05, "least_direct_gap_eV": 2.05, "magnetic_order": "antiferromagnetic", "net_spin_moment_μB_per_formula_unit": 0.0, "largest_atomic_spin_moment_μB": 2.31}, "structure": {"cell": {"a": 9.607, "b": 8.685, "c": 5.269, "beta": 107.56}, "sites": [["Na", "4e", 0, 0.2003, 0.25], ["Cr", "4e", 0, 0.5906, 0.25], ["Si", "8f", 0.2077, 0.0928, 0.7693], ["O", "8f", 0.113, 0.4196, 0.136], ["O", "8f", 0.1392, 0.2614, 0.6973], ["O", "8f", 0.1459, 0.0096, 0.9935]], "relaxed_in": "PBEsol", "starting_structure": "a measured one from the Crystallography Open Database", "before_relaxation": {"space_group": "C2/c", "cell": {"a": 9.572, "b": 8.709, "c": 5.268, "beta": 107.5}, "sites": [["Na", "4e", 0, 0.2001, 0.25], ["Cr", "4e", 0, 0.5923, 0.25], ["Si", "8f", 0.2074, 0.0918, 0.7657], ["O", "8f", 0.1137, 0.4216, 0.1366], ["O", "8f", 0.1395, 0.2589, 0.6967], ["O", "8f", 0.1471, 0.0095, 0.9908]]}}, "measured": ["Measured at an unlisted temperature: a = 9.572 Å, b = 8.709 Å, c = 5.268 Å and β = 107.50° (Origlieri et al., American Mineralogist 88, 1025, 2003; COD 9003044). The relaxed volume is 0.1% larger. In the measured cell, the relaxed fractional coordinates put every atom within 0.03 Å of its measured place."], "notes_on_the_results": {"notes": ["Relaxed NaCrSi₂O₆: space group C2/c, 20 atoms in the primitive cell, 10.48 Å³ per atom, 3.60 g/cm³", "Neighbours: Na has 8 O (6 at 2.36 to 2.42 and 2 at 2.77 Å). Cr has 6 O (2 at 1.93, 2 at 2.00 and 2 at 2.03 Å) [CrO₆ octahedron, angles 81 to 97°]. Si has 4 O (1 at 1.60, 1 at 1.64 and 2 at 1.65 Å) [SiO₄ tetrahedron, angles 106 to 117°]. O1 has 1 Si at 1.65 Å, 2 Cr at 2.00 and 2.03 Å and 1 Na at 2.36 Å. O2 has 1 Si at 1.60 Å, 1 Cr at 1.93 Å (Si–O–Cr 146°) and 1 Na at 2.39 Å. O3 has 2 Si at 1.64 and 1.65 Å (139° apart) and 2 Na at 2.42 and 2.77 Å. The shortest Na–Si distance is 3.01 Å, Cr–Cr 3.07 Å, Si–Si 3.09 Å, Cr–Si 3.16 Å and Na–Cr 3.20 Å.", "Formation energy: −2.517 eV per atom, from bcc Na (space group Im-3m), bcc Cr (space group Im-3m), Si (space group Fd-3m) and O₂ molecules.", "Magnetism: antiferromagnetic, with no net moment. Spins are opposed in all of the Cr–Cr pairs at 3.07 Å. The spins form alternating (001) layers, 2.5 Å apart. The moments within atomic spheres, whose radii are about 0.4 of each atom's shortest bond and so grow with it, are Cr ±2.31 μB.", "This is the lowest state found from 11 collinear starts. On the structure relaxed from parallel spins, rougher runs with fewer k-points give the states these energies in meV per Cr, by the share of Cr–Cr pairs that are opposed: this order (all at 3.08 Å and all at 5.47 Å), −1.8; all at 3.08 Å and half at 5.47 Å, −1.0; half at 3.08 Å and half at 5.47 Å, −1.0; all at 3.08 Å and none at 5.47 Å, −0.5; parallel, 0. With each relaxed and with the full k-points, this state lies 3.1 meV per Cr below parallel spins. The list leaves out further states, from −0.2 up.", "Band gap (PBEsol): 2.05 eV, direct, at the zone-boundary point k = (0, 0, 0.5). The conduction bands are as low at a point near k = (0.1, 0, 0.38), to within 0.01 eV. Here k is in the reciprocal axes of the conventional cell."]}, "run_times": {"this_calculation": ["PBEsol single point, 8 runs: from 6 s (20 atoms, 32 k-points, light settings) to 28 s (40 atoms, 16 k-points, spin-polarised, light settings) on 4 vCPUs, summing to 1.8 min.", "PBEsol single point, 8 runs (spin-polarised): from 5 s (40 atoms, 16 k-points, light settings) to 20 s (20 atoms, 175 k-points) on 16 vCPUs, summing to 87 s.", "PBEsol relaxation, 2 runs (20 atoms, 45 k-points, spin-polarised): 6 s (6 steps) and 10 s (5 steps) on 16 vCPUs.", "PBEsol single point with band energies, 3 runs (20 atoms, 175 k-points, spin-polarised): from 17 s (bands at 35 k-points) to 30 s (bands at 106 k-points) on 16 vCPUs, summing to 68 s.", "Together these used 53 vCPU-minutes."]}}